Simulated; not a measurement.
{"material": "amorphous SiO₂/largely crystalline HfO₂ with an oxide layer of 75% Tl and 25% Ti", "family": "dipole layers between amorphous silica and largely crystalline hafnia", "design": {"dopant": "Tl", "codopant": "Ti", "share": 25}, "added_cations_1e14_per_cm2": {"Ti": 1.81, "Tl": 5.44}, "method": "Learned potentials made this structure. NEP89 quenched the two films, and PET-MAD relaxed them, and then, with every mass set to 25 u, melted the middle of the stack at 5000 K, held it at 3200 K for 4.5 ps, cooled it to 1400 K in 9 ps and then to 100 K, and relaxed it. r²SCAN at 500 eV (PAW, Γ point, dipole correction) then relaxed it for up to 12 steps, towards 0.12 eV/Å. Atoms tagged 0 stayed where the potentials put them, and those tagged 2 moved as one body. The undoped stacks' and crystalline oxides' values were calculated beforehand in the DFT code, with the same PAW files. A threshold shift is the vacuum step of a blank, which is the same stack with a layer of HfO₂, less this stack's.", "check_against_measurements": "This method missed its check: for six elements, differences between mean shifts were 0.32 V off, where 0.25 was allowed and predicting no change gives 0.44. That supports a large change's direction, and not its size. The other quantities are unchecked. Measured with Ti alone, in other stacks: about +0.25 V for 1 nm of its oxide (Maeng et al., Applied Physics Letters 96, 082905, 2010). No measured shift was compared for Tl.", "limits": "There is no silicon channel, gate metal or fixed charge, and the layer was put at the interface by hand. The potentials have no explicit long-range electrostatics. PET-MAD's energies favour large dipoles more than r²SCAN's do, so it probably exaggerates differences between layers. The slab's free faces can set its gap. The melt's height is fixed by an assumed volume for each oxide, which the added thickness mostly repeats.", "note": "This is one small glass. Its step scatters from glass to glass by 0.6 to 1.2 V, depending on the layer, so only the mean of many is a prediction. A state's shares are as the DFT code divides it among the atoms, and another division would give other shares.", "zero_of_the_shifts": "The blank only adds HfO₂ to HfO₂, which should shift nothing, yet its vacuum step lies 0.26 ± 0.05 V from that of the stack with no layer, for an unknown cause. So the zero of these shifts is unsure by about that much, and those from the blank were mostly more negative than the measured ones.", "threshold_shift_of_all_cells_V": {"mean": -0.962, "standard_error": 0.072, "cells": 125, "mean_from_the_stack_with_no_layer": -0.69}, "r2SCAN": {"vacuum_step_hafnia_less_silica_eV": -0.403, "slab_gap_eV": 3.064, "highest_filled_state_shares": {"Si": 0.02, "O": 0.6, "Hf": 0.02, "Tl": 0.36, "Ti": 0.01}, "lowest_empty_state_shares": {"Si": 0.0, "O": 0.2, "Hf": 0.03, "Tl": 0.03, "Ti": 0.73}, "threshold_shift_V": -1.123, "largest_force_left_eV_per_angstrom": 0.065, "dopants": {"Ti": {"effective_coordination_number": 4.63, "oxygen_bond_angstrom": 1.916, "share_of_its_oxygens_on_Si": 0.27, "share_of_its_oxygens_on_Hf": 0.73}, "Tl": {"effective_coordination_number": 3.85, "oxygen_bond_angstrom": 2.665, "share_of_its_oxygens_on_Si": 0.43, "share_of_its_oxygens_on_Hf": 0.76}}, "Si_O_Si_bridges": 44, "oxygens_on_one_Si": 8, "O_O_bonds": 0}, "structure_from_the_learned_potentials": {"cell_angstrom": [10.5, 10.5, 29.0], "elements": "Si Si O O Si O Si O Si Si O O O O O O Si O O Si O O Si O O O O O Si O O O O Si O O Si Si O O Si O Si Si O O Si Si O O O O O O Si O O O O O O O Si O O Si O Si Si O O Si O O O Hf Hf O Hf Hf O Hf Hf O O O O O O Hf O O O O O O O O O Hf Hf O O O Hf Hf O O O Hf O O O O Hf O Hf O O Hf Hf O Hf Hf Hf Hf O O O O O Hf O Hf O O O O O Hf O O O Hf Tl O O Tl O Tl O O Tl O Tl Ti O Ti Tl", "tags": "101011110001111000100001101100000001100111100011101010011100011000010001112212221112122122111221222121121112122221211122121121211122221121211122111111111111111", "positions_angstrom": [[0.654, 5.727, 13.157], [3.743, 7.962, 6.155], [10.376, 9.566, 13.172], [6.683, 7.696, 8.05], [9.632, 8.505, 12.24], [1.299, 7.824, 9.503], [6.614, 9.507, 12.082], [2.678, 5.57, 9.141], [7.82, 4.75, 7.208], [2.595, 2.684, 7.484], [5.491, 1.182, 6.321], [7.969, 8.608, 12.377], [3.839, 6.344, 11.346], [6.57, 0.186, 13.179], [6.27, 10.056, 10.533], [7.615, 5.301, 8.727], [2.109, 6.927, 8.464], [10.08, 1.79, 8.321], [6.297, 6.685, 10.53], [6.416, 6.373, 8.935], [4.412, 10.348, 8.283], [3.906, 3.559, 7.804], [4.159, 0.345, 6.747], [4.577, 0.29, 15.195], [5.388, 8.445, 12.302], [9.396, 4.462, 7.045], [4.142, 3.734, 12.646], [4.469, 1.378, 10.756], [6.806, 7.455, 6.438], [1.114, 6.364, 7.333], [6.284, 1.548, 8.818], [2.072, 2.208, 8.921], [2.573, 7.153, 5.303], [4.028, 4.717, 8.925], [5.128, 5.672, 8.272], [2.343, 5.734, 13.329], [0.031, 8.821, 9.311], [6.64, 1.864, 7.252], [7.368, 5.939, 6.183], [0.063, 5.603, 14.62], [0.79, 2.846, 12.014], [10.409, 7.033, 12.441], [3.118, 0.394, 15.902], [9.496, 8.738, 6.51], [3.752, 9.564, 5.855], [1.523, 3.654, 6.811], [3.849, 2.797, 11.3], [0.695, 1.43, 9.389], [4.382, 3.894, 10.243], [0.493, 5.216, 5.115], [5.24, 5.999, 13.188], [6.892, 3.44, 6.975], [0.485, 4.44, 12.101], [9.544, 8.254, 8.071], [1.056, 6.641, 5.74], [9.667, 8.788, 10.635], [0.77, 10.303, 9.304], [0.075, 2.062, 10.761], [3.296, 7.754, 7.719], [2.926, 1.389, 6.594], [8.011, 1.134, 6.855], [8.051, 4.159, 18.262], [3.779, 5.346, 12.687], [10.473, 7.84, 5.558], [5.292, 7.533, 5.823], [9.605, 1.288, 6.827], [10.063, 10.273, 6.445], [5.311, 0.519, 9.596], [0.107, 3.94, 6.107], [7.954, 8.522, 5.968], [10.096, 2.412, 5.718], [5.305, 6.927, 11.794], [6.666, 2.088, 16.368], [2.992, 1.771, 16.751], [1.904, 3.966, 22.068], [8.623, 0.465, 23.45], [6.671, 0.398, 15.322], [4.622, 7.471, 21.874], [3.376, 0.467, 23.459], [6.037, 2.216, 22.349], [2.896, 9.633, 16.914], [1.752, 5.708, 18.673], [1.745, 9.049, 18.478], [9.874, 3.969, 21.864], [8.735, 0.797, 14.865], [9.873, 0.468, 21.867], [4.672, 2.22, 23.826], [5.781, 9.146, 20.19], [4.622, 0.471, 21.872], [0.79, 5.717, 22.349], [8.527, 9.212, 19.881], [2.954, 7.292, 18.212], [8.471, 2.229, 19.882], [9.871, 7.468, 21.864], [1.903, 7.469, 22.069], [6.877, 9.267, 16.364], [9.921, 2.22, 23.824], [7.481, 9.218, 23.873], [7.48, 5.713, 23.878], [7.03, 9.203, 18.425], [6.037, 9.217, 22.351], [3.257, 9.297, 19.782], [5.623, 4.033, 18.272], [2.23, 2.217, 23.885], [9.579, 7.472, 19.758], [9.668, 0.49, 19.67], [2.84, 4.092, 18.118], [2.231, 9.218, 23.884], [0.518, 9.138, 20.213], [3.375, 7.467, 23.461], [7.152, 0.467, 22.058], [4.622, 3.974, 21.874], [1.902, 0.467, 22.071], [3.238, 5.653, 20.088], [0.79, 2.217, 22.353], [5.718, 2.228, 20.195], [6.962, 2.206, 18.404], [5.793, 5.741, 20.231], [9.922, 9.213, 23.824], [8.626, 7.464, 23.45], [9.55, 3.957, 19.751], [7.479, 2.215, 23.873], [4.443, 0.468, 19.813], [4.397, 7.416, 19.737], [0.789, 9.216, 22.352], [1.534, 2.381, 18.077], [7.153, 3.967, 22.059], [0.483, 5.74, 20.238], [0.745, 0.378, 18.306], [1.832, 0.273, 14.857], [7.149, 7.465, 22.066], [3.375, 3.967, 23.46], [9.921, 5.714, 23.821], [8.625, 3.964, 23.449], [8.424, 5.728, 20.149], [0.488, 2.299, 20.066], [4.672, 5.718, 23.836], [8.238, 0.474, 18.165], [2.229, 5.718, 23.88], [4.263, 3.864, 19.698], [0.436, 7.433, 18.182], [5.691, 0.426, 18.296], [4.674, 9.22, 23.83], [6.035, 5.715, 22.357], [8.062, 2.159, 12.616], [0.327, 2.117, 16.266], [2.321, 2.438, 11.659], [4.574, 3.687, 15.963], [5.726, 7.329, 18.244], [9.634, 7.713, 15.67], [8.143, 7.27, 18.24], [0.333, 4.145, 18.161], [9.063, 3.96, 15.742], [3.189, 2.022, 19.521], [2.296, 9.61, 12.667], [0.052, 1.073, 14.848], [0.226, 2.194, 13.367], [7.076, 5.739, 18.826], [4.586, 7.73, 15.952]]}, "structure_after_r2SCAN": {"cell_angstrom": [10.5, 10.5, 29.0], "elements": "Si Si O O Si O Si O Si Si O O O O O O Si O O Si O O Si O O O O O Si O O O O Si O O Si Si O O Si O Si Si O O Si Si O O O O O O Si O O O O O O O Si O O Si O Si Si O O Si O O O Hf Hf O Hf Hf O Hf Hf O O O O O O Hf O O O O O O O O O Hf Hf O O O Hf Hf O O O Hf O O O O Hf O Hf O O Hf Hf O Hf Hf Hf Hf O O O O O Hf O Hf O O O O O Hf O O O Hf Tl O O Tl O Tl O O Tl O Tl Ti O Ti Tl", "tags": "101011110001111000100001101100000001100111100011101010011100011000010001112212221112122122111221222121121112122221211122121121211122221121211122111111111111111", "positions_angstrom": [[0.603, 5.599, 13.174], [3.743, 7.962, 6.155], [10.324, 9.451, 13.136], [6.683, 7.696, 8.05], [9.572, 8.38, 12.226], [1.302, 7.817, 9.503], [6.571, 9.414, 11.991], [2.677, 5.566, 9.124], [7.82, 4.75, 7.208], [2.595, 2.684, 7.484], [5.491, 1.182, 6.321], [7.907, 8.493, 12.314], [3.791, 6.29, 11.326], [6.481, 0.095, 13.064], [6.254, 9.971, 10.446], [7.615, 5.301, 8.727], [2.109, 6.927, 8.464], [10.08, 1.79, 8.321], [6.28, 6.631, 10.529], [6.416, 6.373, 8.935], [4.412, 10.348, 8.283], [3.906, 3.559, 7.804], [4.159, 0.345, 6.747], [4.482, -0.217, 15.02], [5.32, 8.384, 12.232], [9.396, 4.462, 7.045], [4.072, 3.683, 12.619], [4.48, 1.342, 10.744], [6.806, 7.455, 6.438], [1.114, 6.364, 7.333], [6.284, 1.548, 8.818], [2.072, 2.208, 8.921], [2.573, 7.153, 5.303], [4.028, 4.717, 8.925], [5.128, 5.672, 8.272], [2.296, 5.681, 13.311], [0.028, 8.802, 9.316], [6.64, 1.864, 7.252], [7.368, 5.939, 6.183], [0.025, 5.407, 14.63], [0.754, 2.705, 12.027], [10.317, 6.897, 12.459], [3.018, -0.098, 15.711], [9.496, 8.738, 6.51], [3.752, 9.564, 5.855], [1.523, 3.654, 6.811], [3.806, 2.738, 11.283], [0.696, 1.408, 9.377], [4.333, 3.852, 10.232], [0.493, 5.216, 5.115], [5.22, 5.911, 13.141], [6.892, 3.44, 6.975], [0.472, 4.299, 12.137], [9.544, 8.254, 8.071], [1.056, 6.641, 5.74], [9.67, 8.72, 10.638], [0.76, 10.28, 9.281], [0.052, 2.007, 10.731], [3.296, 7.754, 7.719], [2.926, 1.389, 6.594], [8.011, 1.134, 6.855], [7.865, 3.612, 18.037], [3.728, 5.291, 12.67], [10.473, 7.84, 5.558], [5.292, 7.533, 5.823], [9.605, 1.288, 6.827], [10.063, 10.273, 6.445], [5.314, 0.499, 9.578], [0.107, 3.94, 6.107], [7.954, 8.522, 5.968], [10.096, 2.412, 5.718], [5.262, 6.856, 11.77], [6.519, 1.651, 16.178], [2.902, 1.258, 16.587], [1.681, 3.401, 21.821], [8.4, -0.1, 23.203], [6.571, -0.036, 15.188], [4.399, 6.905, 21.627], [3.154, -0.098, 23.212], [5.815, 1.651, 22.102], [2.722, 9.13, 16.697], [1.563, 5.163, 18.43], [1.56, 8.5, 18.237], [9.651, 3.404, 21.617], [8.624, 0.378, 14.701], [9.65, -0.098, 21.62], [4.45, 1.655, 23.579], [5.569, 8.601, 19.944], [4.4, -0.095, 21.625], [0.567, 5.152, 22.102], [8.321, 8.653, 19.623], [2.769, 6.745, 17.97], [8.273, 1.681, 19.665], [9.649, 6.903, 21.618], [1.68, 6.904, 21.822], [6.749, 8.748, 16.13], [9.698, 1.654, 23.577], [7.258, 8.653, 23.626], [7.257, 5.148, 23.632], [6.83, 8.658, 18.196], [5.815, 8.652, 22.104], [3.052, 8.748, 19.545], [5.427, 3.476, 18.068], [2.007, 1.652, 23.638], [9.385, 6.916, 19.513], [9.474, -0.065, 19.423], [2.649, 3.544, 17.897], [2.008, 8.652, 23.637], [0.308, 8.568, 19.962], [3.152, 6.902, 23.214], [6.929, -0.098, 21.811], [4.4, 3.409, 21.627], [1.68, -0.098, 21.824], [3.021, 5.108, 19.854], [0.567, 1.651, 22.106], [5.508, 1.661, 19.959], [6.772, 1.681, 18.217], [5.571, 5.193, 19.982], [9.699, 8.648, 23.577], [8.404, 6.898, 23.204], [9.359, 3.408, 19.514], [7.256, 1.649, 23.626], [4.244, -0.086, 19.566], [4.193, 6.869, 19.495], [0.566, 8.651, 22.106], [1.357, 1.824, 17.845], [6.93, 3.402, 21.812], [0.268, 5.174, 19.981], [0.566, -0.178, 18.093], [1.788, -0.148, 14.614], [6.926, 6.9, 21.819], [3.152, 3.402, 23.213], [9.698, 5.149, 23.574], [8.403, 3.399, 23.202], [8.206, 5.181, 19.922], [0.281, 1.755, 19.816], [4.449, 5.152, 23.589], [8.055, -0.058, 17.924], [2.006, 5.152, 23.633], [4.048, 3.311, 19.475], [0.242, 6.884, 17.938], [5.504, -0.123, 18.042], [4.451, 8.654, 23.583], [5.812, 5.149, 22.11], [7.915, 2.176, 12.756], [0.235, 1.544, 16.072], [2.297, 2.309, 11.664], [4.393, 3.18, 15.783], [5.542, 6.808, 18.014], [9.397, 7.433, 15.639], [7.969, 6.698, 17.979], [0.13, 3.596, 17.901], [9.117, 3.524, 15.669], [2.989, 1.465, 19.312], [2.332, 9.438, 12.437], [-0.059, 0.578, 14.574], [0.149, 1.964, 13.309], [6.882, 5.189, 18.598], [4.461, 7.317, 15.727]]}, "run_times": ["melt and quench of 2 cells with the learned potential PET-MAD, 64 runs (159 atoms): 1,997 to 5,311 s each on 4 vCPUs (AMD EPYC, Intel Xeon).", "r²SCAN relaxation, 125 runs (159 atoms): 112 to 1,273 s each on 16 vCPUs (AMD EPYC, Intel Xeon).", "HSE06 single point, 4 runs (159 atoms): 459 to 720 s each on 16 vCPUs (AMD EPYC)."]}